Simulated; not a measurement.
{"formula": "C18H14N4O2S", "space_group": "P-1", "property": "band gap", "method": {"name": "HSE06, without phonons or spin–orbit coupling, but for the values that name the coupling", "program": "dft", "known_error": ""}, "notes": ["Coordinates of k are in the reciprocal axes of the conventional cell."], "values": {"band_gap_eV": 2.27, "gap_type": "indirect, but nearly direct", "valence_top_at": "zone-boundary point k = (0.5, −0.5, 0)", "conduction_bottom_at": "zone-boundary point k = (0, 0.5, 0)", "least_direct_gap_eV": 2.29, "least_direct_gap_at": "zone-boundary point k = (0.5, −0.5, 0)", "band_gap_with_spin_orbit_eV": 2.27}, "structure": {"cell": {"a": 7.634, "b": 7.972, "c": 13.291, "alpha": 90.74, "beta": 103.67, "gamma": 100.22}, "sites": [["C", "2i", 0.042, 0.1656, 0.3825], ["C", "2i", 0.1142, 0.2541, 0.4799], ["C", "2i", 0.1187, 0.6611, 0.9209], ["C", "2i", 0.1397, 0.7024, 0.8231], ["C", "2i", 0.1701, 0.1362, 0.3273], ["C", "2i", 0.1629, 0.7877, 1.0012], ["C", "2i", 0.2038, 0.8708, 0.8012], ["C", "2i", 0.2345, 0.9524, 0.9822], ["C", "2i", 0.2618, 0.9942, 0.8839], ["C", "2i", 0.2888, 0.1095, 0.0541], ["C", "2i", 0.3309, 0.2548, 0.9836], ["C", "2i", 0.3016, 0.6046, 0.272], ["C", "2i", 0.3019, 0.3116, 0.5194], ["C", "2i", 0.3566, 0.1889, 0.3672], ["C", "2i", 0.3693, 0.7791, 0.2846], ["C", "2i", 0.369, 0.5143, 0.2044], ["C", "2i", 0.424, 0.2774, 0.4638], ["C", "2i", 0.456, 0.2426, 0.8295], ["H", "2i", 0.0654, 0.5302, 0.934], ["H", "2i", 0.12, 0.0672, 0.2523], ["H", "2i", 0.1025, 0.6043, 0.7607], ["H", "2i", 0.1425, 0.7577, 0.0775], ["H", "2i", 0.2235, 0.3316, 0.9675], ["H", "2i", 0.1774, 0.1273, 0.0894], ["H", "2i", 0.2042, 0.5443, 0.3139], ["H", "2i", 0.3263, 0.8583, 0.3377], ["H", "2i", 0.3243, 0.3772, 0.1903], ["H", "2i", 0.3474, 0.38, 0.5946], ["H", "2i", 0.4604, 0.3411, 0.0152], ["H", "2i", 0.4082, 0.1005, 0.1168], ["H", "2i", 0.4297, 0.6837, 0.5048], ["H", "2i", 0.4515, 0.1587, 0.3235], ["O", "2i", 0.0488, 0.4132, 0.6073], ["O", "2i", 0.1554, 0.8046, 0.4694], ["N", "2i", -0.0046, 0.2901, 0.5435], ["N", "2i", 0.3378, 0.1674, 0.8861], ["N", "2i", 0.4883, 0.8576, 0.2338], ["N", "2i", 0.509, 0.4126, 0.846], ["S", "2i", 0.1946, 0.9133, 0.6692]], "relaxed_in": "r²SCAN+rVV10", "starting_structure": "a measured one from the Crystallography Open Database"}, "ground_state": {"method": "r²SCAN+rVV10", "program": "dft", "energy_above_hull_meV_per_atom": 318, "band_gap_eV": 1.56, "magnetic_order": "none"}, "notes_on_the_results": {"notes": ["Spin–orbit coupling doesn't change the gap in r²SCAN on this structure, and so is taken not to change HSE06's."]}, "run_times": {"this_property": ["HSE06 single point with band energies (78 atoms, 12 k-points, bands at 6 k-points): 66 s on 32 vCPUs (Intel Xeon).", "r²SCAN single point, 2 runs (78 atoms): 24 s (18 k-points) and 61 s (60 k-points) on 16 vCPUs (Intel Xeon).", "r²SCAN single point with band energies, 2 runs (78 atoms, 18 k-points): 39 s (bands at 61 k-points) and 90 s (bands at 66 k-points) on 16 vCPUs (Intel Xeon).", "r²SCAN+SOC single point with band energies (78 atoms, 18 k-points, with a search for the band edges over many further k-points): 54 s on 16 vCPUs (Intel Xeon).", "Together these used 1.8 vCPU-hours.", "Of these, the runs added for a study of the band edges with spin–orbit coupling (methods run: r²SCAN, r²SCAN+SOC) used 71 vCPU-minutes.", "A calculation may also rest on runs that weren't added for it."]}}